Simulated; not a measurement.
{"formula": "K2LiPuBr6", "space_group": "P2_1/c", "property": "relaxed structure and formation energy", "method": {"name": "r²SCAN+U (U = 1 eV on Pu)", "program": "dft", "known_error": "On 18 oxides and halides of Np and Pu in our tests, each left out of the fit of its elements' energies, it missed measured formation enthalpies by 0.04 eV per atom on average, but, partly against estimated enthalpies, it put some halides 0.05 to 0.27 too low."}, "notes": ["A learned potential took the relaxation's first steps, and DFT finished it. No distortion of lower symmetry was looked for, except any that an order of spins or orbitals brings, so the crystal may be unstable against one.", "The values with spin–orbit coupling rest on a further run, with no atom moved and the spins started along c. All the others leave it out.", "The hull is built from a list of measured and predicted phases of these elements, in the same method. Most of those were relaxed by a learned potential and then loosely by DFT, which in a few left the potential's cell as it was.", "The energies of the metals with a U, and of O₂, F₂ and Cl₂, each have a shift that is fitted to measured formation enthalpies.", "The density takes Pu's mass number as 244.", "A label such as Br1 counts that element's sites, in the structure's order.", "The formation energy is relative to bcc K, bcc Li, Pu's fitted energy and solid Br₂.", "Our list of phases has no other structure of this formula, so none was compared.", "The moments on plutonium are the spins alone, without the orbital moment, which opposes the spin and is usually as large or larger. The real moments on plutonium, and their order, may be quite different, or they may vanish. With five 5f electrons plutonium's real moment is about 1 μB at most, and with six it is zero, so a larger spin here doesn't mean a larger real moment.", "Plutonium has no stable isotope, so this crystal is radioactive.", "The formation energy isn't corrected for spin–orbit coupling.", "In our tests on NpO₂ and PuO₂, the gap in r²SCAN+U was 0.9 to 1.4 eV too narrow (against the measured gaps in McCleskey et al., J. Appl. Phys. 113, 013515, 2013).", "With spin–orbit coupling a gap in r²SCAN+U is usually too narrow, so it needn't be nearer the real one than the gap without.", "r²SCAN+U can choose the wrong magnetic order, or give one to a crystal that really has none."], "caution": "Some of these results are doubtful; see the notes after them.", "values": {"formation_energy_eV_per_atom": -1.955, "energy_above_hull_meV_per_atom": 24, "band_gap_eV": 2.0, "gap_is_direct": true, "least_direct_gap_eV": 2.0, "density_g_per_cm3": 4.16, "volume_Å3_per_atom": 32.24, "magnetic_order": "ferromagnetic", "kind_of_order_is_decided_in_this_method": false, "net_moment_μB_per_formula_unit": 5.0, "band_gap_with_spin_orbit_eV": 1.76, "dimensions_of_bonding": 3, "is_polar": false, "nearest_neighbours_Å": {"Li–Br": 2.75, "Pu–Br": 2.87, "K–Br": 3.31}, "neighbours": {"K": "8 Br at 3.31 to 3.81 Å [1 more Br at 4.39 Å]", "Li": "6 Br (2 at 2.75 and 4 at 2.81 Å) [LiBr₆ octahedron]", "Pu": "6 Br (2 at 2.87, 2 at 2.88 and 2 at 2.90 Å) [PuBr₆ octahedron]", "Br1": "1 Li at 2.81 Å, 1 Pu at 2.90 Å and 3 K (1 at 3.31, 1 at 3.51 and 1 at 3.72 Å)", "Br2": "1 Li at 2.81 Å, 1 Pu at 2.88 Å and 3 K (1 at 3.33, 1 at 3.51 and 1 at 3.81 Å)", "Br3": "1 Li at 2.75 Å, 1 Pu at 2.87 Å and 2 K at 3.31 Å"}, "lowest_mixture_of_other_formulas": [{"formula": "K2PuBr5", "space_group": "Pnma", "share_of_atoms": 0.8, "formation_energy_eV_per_atom": -2.038, "structure_is_by_analogy": true}, {"formula": "LiBr", "space_group": "P6_3mc", "share_of_atoms": 0.2, "formation_energy_eV_per_atom": -1.743, "structure_is_from": "the Materials Project"}], "energy_above_that_mixture_meV_per_atom": 24}, "structure": {"cell": {"a": 7.53, "b": 7.925, "c": 13.088, "beta": 124.35}, "sites": [["K", "4e", 0.2209, 0.0765, 0.7466], ["Li", "2a", 0, 0, 0], ["Pu", "2d", 0.5, 0, 0.5], ["Br", "4e", 0.1383, 0.2027, 0.4488], ["Br", "4e", 0.2553, 0.6958, 0.4508], ["Br", "4e", 0.3428, 0.0235, 0.2434]], "relaxed_in": "r²SCAN+U (U = 1 eV on Pu)", "before_relaxation": {"source": "a calculated one from the Alexandria database", "space_group": "P2_1/c", "cell": {"a": 7.596, "b": 7.994, "c": 13.238, "beta": 124.62}, "sites": [["K", "4e", 0.2264, 0.0705, 0.7485], ["Li", "2a", 0, 0, 0], ["Pu", "2d", 0.5, 0, 0.5], ["Br", "4e", 0.1462, 0.2041, 0.4499], ["Br", "4e", 0.2563, 0.6989, 0.4554], ["Br", "4e", 0.3367, 0.0241, 0.2443]]}}, "notes_on_the_results": {"notes": ["Through its 6 Br, Li shares corners with 6 Pu. Through its 6 Br, Pu shares corners with 6 Li. That count leaves out K.", "The LiBr in the mixture lies 7 meV per atom below its usual form, which is in space group Fm-3m (COD 9008664).", "The magnetic order is undecided, since the lowest states are too close to rank with confidence. The spins lie 7.5 Å or more apart and hardly couple, so they would be paramagnetic at all but the lowest temperatures.", "Occupations of the f shells' natural orbitals, out of 1 for each spin, with U = 1 eV on Pu: Pu, majority 1.00 × 3, 0.99 × 2, 0.07 × 2 and minority 0.04 × 2, 0.03, 0.01 × 3, 0.00. These 5f orbitals are found without spin–orbit coupling, which would mix them, so the real states are combinations of them.", "The electrons with a U may settle in several states, and this is the lowest that a search found in this cell.", "The band gap is direct, at the zone-boundary point k = (0.5, 0, 0). Both edges of the gap belong to the majority spin. The valence bands are as high at the zone-boundary point k = (0, 0.5, 0.5), to within 0.01 eV. Here k is in the reciprocal axes of the conventional cell."]}, "run_times": {"relaxation_and_ground_state": ["The learned potential PET-OMat, first guess at the structure, which DFT may not use (20 atoms): 8 s on 4 vCPUs (Intel Xeon).", "r²SCAN+U single point, 7 runs (20 atoms, spin-polarised): from 37 s (12 k-points, light settings) to 10 min (18 k-points) on 4 vCPUs (Intel Xeon), summing to 16 min.", "r²SCAN+U single point, 8 runs (spin-polarised): from 13 s (20 atoms, 12 k-points, light settings) to 9.7 min (40 atoms, 36 k-points) on 16 vCPUs (Intel Xeon), summing to 17 min.", "r²SCAN+U search for the lowest filling of the orbitals, 2 runs (20 atoms, 4 k-points, spin-polarised, light settings): 65 s to 5.5 min each on 4 vCPUs (Intel Xeon).", "r²SCAN+U relaxation (20 atoms, 18 k-points, spin-polarised, 6 steps): 2.5 min on 16 vCPUs (Intel Xeon).", "r²SCAN+U single point with band energies, 3 runs (20 atoms, spin-polarised): from 25 s (12 k-points, bands at 18 k-points) to 1.7 min (72 k-points, bands at 71 k-points) on 16 vCPUs, summing to 3.6 min.", "r²SCAN+U+SOC single point with band energies, 2 runs (20 atoms, 12 k-points): 3.2 min (bands at 18 k-points) and 25 min (with a search for the band edges over many further k-points) on 16 vCPUs (Intel Xeon).", "Together these used 15 vCPU-hours."]}}